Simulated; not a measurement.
{"formula": "Hf2Rh", "space_group": "Fd-3m", "property": "relaxed structure and formation energy", "method": {"name": "r²SCAN", "program": "dft", "known_error": "On alloys and other crystals with few anions or none in our tests, it missed measured formation enthalpies by 0.05 eV per atom and volumes by 1.5% on average. Its competing phases and elements may have used any of our builds. Put on one zero, their energies agreed within 0.13 meV per atom in nine of ten, but about one magnetic run in fifty ended in another state."}, "notes": ["A learned potential took the relaxation's first steps, and DFT finished it. No distortion of lower symmetry was looked for, except any that an order of spins or orbitals brings, so the crystal may be unstable against one.", "The values with spin–orbit coupling rest on a further run, with no atom moved. All the others leave it out.", "The hull is built from a list of measured and predicted phases of these elements, in the same method. Most of those were relaxed by a learned potential and then loosely by DFT, which in a few left the potential's cell as it was.", "In our tests the cohesive energies of 22 transition metals missed by 0.4 eV per atom on average, and a compound carries its elements' errors in proportion.", "The states at the Fermi level are averaged over about 0.1 eV.", "A label such as Hf1 counts that element's sites, in the structure's order.", "The formation energy is relative to hcp Hf and fcc Rh."], "structure": {"origin_choice": 2, "cell": {"a": 12.304}, "sites": [["Hf", "16c", 0, 0, 0], ["Hf", "48f", 0.4389, 0.125, 0.125], ["Rh", "32e", 0.2218, 0.2218, 0.2218]], "relaxed_in": "r²SCAN", "before_relaxation": {"source": "a calculated one from the Materials Project", "space_group": "Fd-3m", "origin_choice": 2, "cell": {"a": 12.28}, "sites": [["Hf", "16c", 0, 0, 0], ["Hf", "48f", 0.4388, 0.125, 0.125], ["Rh", "32e", 0.2218, 0.2218, 0.2218]]}}, "values": {"formation_energy_eV_per_atom": -0.639, "energy_above_hull_meV_per_atom": 0, "cohesive_energy_eV_per_atom": 6.69, "band_gap_eV": 0.0, "states_at_fermi_level_per_eV_per_atom": 0.81, "unenhanced_sommerfeld_coefficient_mJ_per_K2_per_mol_of_atoms": 1.9, "density_g_per_cm3": 13.12, "volume_Å3_per_atom": 19.4, "magnetic_order": "none", "formation_energy_with_spin_orbit_eV_per_atom": -0.645, "band_gap_with_spin_orbit_eV": 0.0, "states_at_fermi_level_with_spin_orbit_per_eV_per_atom": 0.87, "dimensions_of_bonding": 3, "is_polar": false, "nearest_neighbours_Å": {"Hf–Rh": 2.7}, "neighbours": {"Hf1": "6 Rh at 2.77 Å and 6 Hf at 3.18 Å [icosahedron]", "Hf2": "4 Rh (2 at 2.70 and 2 at 3.16 Å, the nearest two 163° apart) and 10 Hf (2 at 3.18, 4 at 3.24 and 4 at 3.27 Å)", "Rh": "9 Hf (3 at 2.70, 3 at 2.77 and 3 at 3.16 Å) and 3 Rh at 3.37 Å [icosahedron]"}, "lowest_mixture_of_other_formulas": [{"formula": "Hf5Rh3", "space_group": "P4/mmm", "share_of_atoms": 0.889, "formation_energy_eV_per_atom": -0.712, "structure_is_from": "Alexandria"}, {"formula": "Hf", "share_of_atoms": 0.111}], "energy_above_that_mixture_meV_per_atom": -6}, "measured": ["The measured enthalpy of formation is −0.693 ± 0.016 eV per atom, taken here to be of the form with space group Fd-3m (quoted by Wang et al., 2017).", "A measured enthalpy of formation is usually for about 298 K, and from the elements in their standard states. It includes zero-point motion and the heat that the compound and its elements take up from 0 K, which a calculated formation energy leaves out.", "Measured: Sommerfeld coefficient 2.79 mJ/(K²·mol of atoms) (Ti2Ni type, annealed 2 h at 1300 °C, low-temperature specific heat).", "Measured: Sommerfeld coefficient 2.72 mJ/(K²·mol of atoms) (Ti2Ni type, as-cast, low-temperature specific heat).", "Measured: band gap 0 eV (Ti2Ni type, a metal, no gap).", "Measured: formation enthalpy -201 kJ/mol (give or take 0.016).", "Measured: formation enthalpy -201 kJ/mol, or -0.693 eV per atom (give or take 0.016)."], "notes_on_the_results": {"notes": ["Another structure of this formula, one built by analogy with a form of Ti₂Rh, in space group I4/mmm, lies 2 meV per atom below the crystal, which counts as a tie, and its volume is about 4% smaller.", "The relaxed crystal is itself among the listed phases, one from the Materials Project, and the Materials Project or the COD lists a sample in its space group.", "No lower state came from starting with parallel or opposed spins."]}, "run_times": {"relaxation_and_ground_state": ["The learned potential PET-MAD, first guess at the structure, which DFT may not use (24 atoms): 14 s on 4 vCPUs (AMD EPYC).", "r²SCAN single point, 17 runs: from 14 s (24 atoms, 4×4×4 k-mesh, light settings) to 2.6 min (48 atoms, 32 k-points, spin-polarised, light settings) on 4 vCPUs, summing to 17 min.", "r²SCAN single point, 3 runs (spin-polarised, light settings): from 31 s to 52 s (both of those: 24 atoms, 4×4×4 k-mesh) on 16 vCPUs, summing to 2.1 min.", "r²SCAN relaxation (24 atoms, 5×5×5 k-mesh, 5 steps): 35 s on 4 vCPUs (Intel Xeon 6975P-C).", "r²SCAN single point with band energies (24 atoms, 5×5×5 k-mesh, bands at 29 k-points): 84 s on 4 vCPUs (Intel Xeon Platinum 8375C).", "r²SCAN single point with density of states (24 atoms, 4×4×4 k-mesh, 8×8×8 k-mesh for the density of states): 66 s on 4 vCPUs (Intel Xeon Platinum 8488C).", "r²SCAN+SOC single point with density of states (24 atoms, 4×4×4 k-mesh, 8×8×8 k-mesh for the density of states): 57 s on 16 vCPUs (AMD EPYC).", "Together these used 2.1 vCPU-hours."]}}